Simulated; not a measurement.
{"formula": "MgPt15Zn4", "space_group": "P4/mmm", "property": "Bader charges", "method": {"name": "r²SCAN, with Bader's analysis of the density", "program": "our DFT code", "known_error": "In our tests on over 100 crystals, our DFT code's and VASP's mean charges of an element differed by 0.01 e in the median, and by about 0.3 e at most, in perchlorates, where our DFT code's match a calculation with all the electrons."}, "notes": ["Sites are numbered by element in the order of the structure's list, and are given only where an element's atoms differ by 0.05 e or more.", "A Bader charge is not an oxidation state: in a salt it's usually smaller, and in an alloy it also counts how the atoms share the space.", "Our own script averages the atoms' charges, and gives any maximum of the density on a bond between two like atoms of a non-metal or metalloid to those atoms.", "Electrons between the atoms, as in an electride, count as an atom's unless the density has a maximum there.", "The values leave out spin–orbit coupling."], "values": {"mean_charges_e": {"Mg": 1.66, "Pt": -0.33, "Zn": 0.81}, "charges_of_unlike_sites_e": {"Pt1": -0.56, "Pt2": -0.27, "Pt3": -0.27, "Pt4": -0.27, "Pt5": -0.41, "Pt6": -0.27}, "mean_basin_volumes_Å3": {"Mg": 4.9, "Pt": 16.9, "Zn": 9.7}}, "structure": {"cell": {"a": 3.903, "c": 19.496}, "sites": [["Mg", "1a", 0, 0, 0], ["Pt", "1c", 0.5, 0.5, 0], ["Pt", "2e", 0, 0.5, 0.5], ["Pt", "2h", 0.5, 0.5, 0.2009], ["Pt", "2h", 0.5, 0.5, 0.4004], ["Pt", "4i", 0, 0.5, 0.1018], ["Pt", "4i", 0, 0.5, 0.3007], ["Zn", "2g", 0, 0, 0.2019], ["Zn", "2g", 0, 0, 0.4004]], "relaxed_in": "r²SCAN", "starting_structure": "a calculated one from the Alexandria database"}, "ground_state": {"method": "r²SCAN", "program": "our DFT code", "energy_above_hull_meV_per_atom": 0, "magnetic_order": "none"}, "run_times": {"this_property": ["Our DFT code, r²SCAN single point with Bader charges (20 atoms, 864 k-points): 34 s on 16 vCPUs (AMD EPYC)."]}}